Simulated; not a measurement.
{"formula": "Rb3RuCl7", "space_group": "P4/mbm", "property": "magnetic ground state among collinear orders", "method": {"name": "r²SCAN+rVV10", "program": "dft", "known_error": "On insulators without a U in our tests, it told rightly whether a magnet has a net moment or is an antiferromagnet in 124 of 135, missed measured ordered moments by 0.4 μB on average, and gave an order to 9 of 22 that really have none. Its competing phases and elements may have used any of our builds. Put on one zero, their energies agreed within 0.13 meV per atom in nine of ten, but about one magnetic run in fifty ended in another state."}, "notes": ["The moments are spins alone, and a site's is that within a sphere whose radius is about 0.4 of its atom's shortest bond. That holds only a third to three quarters of a 4d or 5d ion's spin.", "A label such as Cl3 counts that element's sites, in the structure's order.", "Without a U, the gap in r²SCAN+rVV10 of a compound with moments on an open d shell can be several times too narrow."], "caution": "Some of these results are doubtful; see the notes after them.", "structure": {"cell": {"a": 9.655, "c": 6.799}, "sites": [["Rb", "2a", 0, 0, 0], ["Rb", "4h", 0.1767, 0.6767, 0.5], ["Ru", "2d", 0, 0.5, 0], ["Cl", "2b", 0, 0, 0.5], ["Cl", "4g", 0.1713, 0.6713, 0], ["Cl", "8k", 0.3807, 0.8807, 0.2433]], "relaxed_in": "r²SCAN+rVV10", "starting_structure": "a calculated one from the Alexandria database"}, "values": {"magnetic_order": "antiferromagnetic", "kind_of_order_is_decided_in_this_method": true, "net_moment_μB_per_formula_unit": 0.0, "site_moments_μB": {"Ru": [1.34, -1.34], "Cl3": [0.05, -0.05]}, "list_of_orders": [{"order": "the ground state's order (spins opposed in all of the Ru–Ru pairs at 6.80 Å and none at 6.83 Å)", "energy_meV_per_magnetic_atom": -6.9}, {"order": "spins opposed in all of the Ru–Ru pairs at 6.80 Å and half at 6.83 Å", "energy_meV_per_magnetic_atom": -5.9}, {"order": "spins opposed in all of the Ru–Ru pairs at 6.80 Å and all at 6.83 Å", "energy_meV_per_magnetic_atom": -4.2}, {"order": "parallel spins", "energy_meV_per_magnetic_atom": 0}]}, "ground_state": {"method": "r²SCAN+rVV10", "program": "dft", "energy_above_hull_meV_per_atom": 46}, "notes_on_the_results": {"notes": ["By their coarse meshes of k-points, the list's energies can be several meV off.", "Spins are opposed in all of the Ru–Ru pairs at 6.80 Å and in none at 6.83 Å. The spins form alternating (001) layers, 6.8 Å apart. With its spins parallel, the net moment is 2.00 μB per formula unit, which counts the spin outside the spheres too.", "This is the lowest state found from seven collinear starts. The list's distances and energies, per Ru, are from rougher runs with fewer k-points, on the structure relaxed from parallel spins. With the full k-points, and relaxed only where that promised a gain, this state lies 6.7 meV per Ru below parallel spins. Relaxing this order promised next to no gain, so its structure is the one to which the parallel start relaxed. The list leaves out further states, from +1.4 up.", "The ground state leaves out spin–orbit coupling, which is strong on Ru, and can change or remove the moments, and with them the order and any gap."]}}